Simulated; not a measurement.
{"formula": "C22H15NOS", "space_group": "P-1", "property": "Bader charges", "method": {"name": "r²SCAN+rVV10, with Bader's analysis of the density", "program": "our DFT code", "known_error": "In our tests on over 100 crystals, our DFT code's and VASP's mean charges of an element differed by 0.01 e in the median, and by about 0.3 e at most, in perchlorates, where our DFT code's match a calculation with all the electrons."}, "notes": ["Sites are numbered by element in the order of the structure's list, and are given only where an element's atoms differ by 0.05 e or more.", "A Bader charge is not an oxidation state: in a salt it's usually smaller, and in an alloy it also counts how the atoms share the space.", "Our own script averages the atoms' charges, and gives any maximum of the density on a bond between two like atoms of a non-metal or metalloid to those atoms.", "The remaining notes are on the crystal's structure and ground state.", "In a crystal of molecules, the gap in r²SCAN+rVV10 was typically 35 to 45% narrower than by G₀W₀ in our tests."], "values": {"mean_charges_e": {"C": 0.06, "H": 0.06, "O": -1.16, "N": -1.23, "S": 0.26}, "charges_of_unlike_sites_e": {"C1": 0.43, "C2": -0.04, "C3": -0.05, "C4": -0.04, "C5": 0.37, "C6": -0.03, "C7": -0.04, "C8": -0.01, "C9": 0.56, "C10": -0.04, "C11": 0.43, "C12": -0.04, "C13": -0.01, "C14": -0.02, "C15": 0.04, "C16": -0.05, "C17": -0.03, "C18": 0.01, "C19": -0.19, "C20": 0.04, "C21": -0.04, "C22": -0.04}, "mean_basin_volumes_Å3": {"C": 10.3, "H": 6.6, "O": 13.9, "N": 16.1, "S": 24.6}}, "structure": {"cell": {"a": 9.442, "b": 9.218, "c": 10.624, "alpha": 102.78, "beta": 104.62, "gamma": 112.13}, "sites": [["C", "2i", 0.0098, 0.1248, 0.1979], ["C", "2i", 0.0027, 0.4197, 0.8174], ["C", "2i", 0.0319, 0.3703, 0.5927], ["C", "2i", 0.0399, 0.5792, 0.3175], ["C", "2i", 0.1215, 0.3682, 0.8618], ["C", "2i", 0.1506, 0.3188, 0.6363], ["C", "2i", 0.1963, 0.318, 0.7716], ["C", "2i", 0.2164, 0.8393, 0.0058], ["C", "2i", 0.2207, 0.823, 0.8726], ["C", "2i", 0.2962, 0.0184, 0.4437], ["C", "2i", 0.3002, 0.3169, 0.9887], ["C", "2i", 0.308, 0.0505, 0.5809], ["C", "2i", 0.3181, 0.2835, 0.8551], ["C", "2i", 0.3302, 0.8187, 0.1003], ["C", "2i", 0.337, 0.7835, 0.8365], ["C", "2i", 0.4048, 0.138, 0.4084], ["C", "2i", 0.4306, 0.2016, 0.6838], ["C", "2i", 0.4326, 0.2377, 0.8275], ["C", "2i", 0.449, 0.7595, 0.9317], ["C", "2i", 0.4504, 0.7793, 0.0686], ["C", "2i", 0.4578, 0.6805, 0.3514], ["C", "2i", 0.4726, 0.7115, 0.4895], ["H", "2i", 0.0064, 0.6306, 0.5127], ["H", "2i", 0.0531, 0.539, 0.1141], ["H", "2i", 0.0449, 0.9972, 0.8848], ["H", "2i", 0.0827, 0.1214, 0.2934], ["H", "2i", 0.0864, 0.2224, 0.1672], ["H", "2i", 0.1306, 0.5376, 0.3536], ["H", "2i", 0.1228, 0.8634, 0.0338], ["H", "2i", 0.2062, 0.2809, 0.5662], ["H", "2i", 0.2008, 0.9004, 0.3647], ["H", "2i", 0.221, 0.9597, 0.6087], ["H", "2i", 0.3269, 0.8307, 0.203], ["H", "2i", 0.3355, 0.7685, 0.7319], ["H", "2i", 0.3933, 0.1135, 0.3008], ["H", "2i", 0.3611, 0.5648, 0.2701], ["H", "2i", 0.3887, 0.618, 0.5175], ["O", "2i", 0.1154, 0.8401, 0.7719], ["N", "2i", 0.186, 0.3641, 0.9943], ["S", "2i", 0.4173, 0.2958, 0.1294]], "relaxed_in": "r²SCAN+rVV10", "starting_structure": "a measured one from the Crystallography Open Database"}, "ground_state": {"method": "r²SCAN+rVV10", "program": "our DFT code", "energy_above_hull_meV_per_atom": 206, "magnetic_order": "none"}, "notes_on_the_results": {"notes": ["The remaining notes are on the crystal's structure and ground state.", "Its volume ends 6% smaller than in the measured structure from which it began. The calculation leaves out thermal and zero-point expansion."]}, "run_times": {"this_property": ["Our DFT code, r²SCAN+rVV10 single point with Bader charges (80 atoms, 60 k-points): 69 s on 16 vCPUs (Intel Xeon)."]}}